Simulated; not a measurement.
{"formula": "TlZnPO4", "space_group": "P2_1", "property": "electric field gradients and quadrupole couplings", "method": {"name": "r²SCAN", "program": "dft", "known_error": "In our tests on 74 crystals, 83 quadrupole couplings of various elements lay typically 10% from the measured ones, and within 25% four times in five, though small ones can be far off."}, "notes": ["The gradients are for atoms at rest. Vzz is the tensor's principal value of largest size. A coupling is the size of eQVzz/h, for the isotope's tabulated quadrupole moment Q (Stone, IAEA, INDC(NDS)-0833, 2021). A site's number counts its element's sites in the structure's order.", "Spin–orbit coupling is left out, which can move the gradients at and beside Tl. In our tests it moved some heavy elements' by next to nothing, and Bi's in Bi₂Se₃ by over half.", "We haven't compared a gradient at Tl1 and Tl2 with measurement, so the known error doesn't cover it.", "The remaining notes are on the crystal's structure and ground state.", "The gap in r²SCAN is typically 20 to 30% too narrow, by our tests.", "With spin–orbit coupling a gap in r²SCAN is usually too narrow, so it needn't be nearer the real one than the gap without."], "caution": "Some of these results are doubtful; see the notes after them.", "structure": {"cell": {"a": 8.756, "b": 5.48, "c": 8.774, "beta": 90.91}, "sites": [["Tl", "2a", 0.0022, 0, 0.1888], ["Tl", "2a", 0.4953, 0.5201, 0.6809], ["Zn", "2a", 0.1731, 0.0118, 0.5975], ["Zn", "2a", 0.3286, 0.4863, 0.0742], ["P", "2a", 0.1912, 0.5118, 0.4005], ["P", "2a", 0.3072, 0.9891, 0.9316], ["O", "2a", 0.0321, 0.492, 0.3234], ["O", "2a", 0.2012, 0.3554, 0.5464], ["O", "2a", 0.2191, 0.7803, 0.0105], ["O", "2a", 0.2199, 0.23, 0.9583], ["O", "2a", 0.2264, 0.7809, 0.44], ["O", "2a", 0.3128, 0.4193, 0.2887], ["O", "2a", 0.3206, 0.9357, 0.7601], ["O", "2a", 0.467, 0.0111, 0.0063]], "relaxed_in": "r²SCAN", "starting_structure": "a calculated one from the Materials Project"}, "values": {"sites": {"Tl1": {"Vzz_1e21_V_per_m2": 4.58, "asymmetry": 0.76}, "Tl2": {"Vzz_1e21_V_per_m2": 6.38, "asymmetry": 0.81}, "Zn1": {"Vzz_1e21_V_per_m2": -1.92, "asymmetry": 0.6, "Vzz_axis": "at 42° to its shortest bond (to O)", "isotope": "67Zn", "quadrupole_coupling_size_MHz": 5.65, "highest_NQR_line_MHz": 1.6}, "Zn2": {"Vzz_1e21_V_per_m2": -1.91, "asymmetry": 0.11, "Vzz_axis": "at 14° to its shortest bond (to O)", "isotope": "67Zn", "quadrupole_coupling_size_MHz": 5.62, "highest_NQR_line_MHz": 1.68}, "P1": {"Vzz_1e21_V_per_m2": 0.21, "asymmetry": 0.99}, "P2": {"Vzz_1e21_V_per_m2": 0.57, "asymmetry": 0.22}, "O1": {"Vzz_1e21_V_per_m2": 9.38, "asymmetry": 0.29, "isotope": "17O", "quadrupole_coupling_size_MHz": 5.81, "highest_NQR_line_MHz": 1.71}, "O2": {"Vzz_1e21_V_per_m2": 9.57, "asymmetry": 0.29, "isotope": "17O", "quadrupole_coupling_size_MHz": 5.92, "highest_NQR_line_MHz": 1.75}, "O3": {"Vzz_1e21_V_per_m2": 8.48, "asymmetry": 0.5, "isotope": "17O", "quadrupole_coupling_size_MHz": 5.25, "highest_NQR_line_MHz": 1.51}, "O4": {"Vzz_1e21_V_per_m2": 8.51, "asymmetry": 0.45, "isotope": "17O", "quadrupole_coupling_size_MHz": 5.26, "highest_NQR_line_MHz": 1.52}, "O5": {"Vzz_1e21_V_per_m2": 9.95, "asymmetry": 0.26, "isotope": "17O", "quadrupole_coupling_size_MHz": 6.16, "highest_NQR_line_MHz": 1.82}, "O6": {"Vzz_1e21_V_per_m2": 9.44, "asymmetry": 0.45, "isotope": "17O", "quadrupole_coupling_size_MHz": 5.85, "highest_NQR_line_MHz": 1.69}, "O7": {"Vzz_1e21_V_per_m2": 8.98, "asymmetry": 0.45, "isotope": "17O", "quadrupole_coupling_size_MHz": 5.56, "highest_NQR_line_MHz": 1.61}, "O8": {"Vzz_1e21_V_per_m2": 9.58, "asymmetry": 0.67, "isotope": "17O", "quadrupole_coupling_size_MHz": 5.93, "highest_NQR_line_MHz": 1.66}}}, "ground_state": {"method": "r²SCAN", "program": "dft", "energy_above_hull_meV_per_atom": 0, "magnetic_order": "none"}, "notes_on_the_results": {"notes": ["Where the asymmetry is near 1, Vzz's sign and axis say little."]}, "run_times": {"this_property": ["r²SCAN single point with electric field gradients (28 atoms, 90 k-points): 22 s on 16 vCPUs (AMD EPYC)."]}}